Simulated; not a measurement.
{"formula": "FeCo5Al6", "space_group": "Cmmm", "property": "Bader charges", "method": {"name": "r²SCAN, with Bader's analysis of the density", "program": "our DFT code", "known_error": "In our tests on over 100 crystals, our DFT code's and VASP's mean charges of an element differed by 0.01 e in the median, and by about 0.3 e at most, in perchlorates, where our DFT code's match a calculation with all the electrons."}, "notes": ["Sites are numbered by element in the order of the structure's list, and are given only where an element's atoms differ by 0.05 e or more.", "A Bader charge is not an oxidation state: in a salt it's usually smaller, and in an alloy it also counts how the atoms share the space.", "Our own script averages the atoms' charges, and gives any maximum of the density on a bond between two like atoms of a non-metal or metalloid to those atoms.", "Electrons between the atoms, as in an electride, count as an atom's unless the density has a maximum there.", "The remaining notes are on the crystal's structure and ground state.", "r²SCAN puts the magnetic metals Cr, Fe and Co too low in energy beside many of their compounds, so one that has been made can seem unstable, most of all where that element is among its competing phases."], "caution": "The crystal's structure or ground state is in some doubt; see the notes after the results.", "structure": {"cell": {"a": 3.995, "b": 11.985, "c": 5.653}, "sites": [["Fe", "2a", 0, 0, 0], ["Co", "2d", 0, 0, 0.5], ["Co", "4i", 0, 0.3319, 0], ["Co", "4j", 0, 0.3323, 0.5], ["Al", "4l", 0, 0.5, 0.2474], ["Al", "8n", 0, 0.1656, 0.2482]], "relaxed_in": "r²SCAN", "starting_structure": "a calculated one from the Alexandria database"}, "values": {"mean_charges_e": {"Fe": -2.14, "Co": -2.04, "Al": 2.05}, "charges_of_unlike_sites_e": {"Co1": -2.1, "Co2": -2.1, "Co3": -1.94}, "mean_basin_volumes_Å3": {"Fe": 18.1, "Co": 17.7, "Al": 4.8}}, "ground_state": {"method": "r²SCAN", "program": "our DFT code", "energy_above_hull_meV_per_atom": 9, "magnetic_order": "ferrimagnetic", "kind_of_order_is_decided_in_this_method": false}, "notes_on_the_results": {"notes": ["The remaining notes are on the crystal's structure and ground state.", "The magnetic order is undecided, since the lowest states are too close to rank with confidence. DFT often gives a metal weak moments that the real one lacks, so this one's may not be real."]}, "run_times": {"this_property": ["Our DFT code, r²SCAN single point with Bader charges (12 atoms, 648 k-points, spin-polarised): 70 s on 16 vCPUs (AMD EPYC)."]}}